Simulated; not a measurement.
{"formula": "BaTm2ZnO5", "space_group": "Pnma", "property": "the electronic and static permittivities, Born charges and optical vibrations at Γ", "method": {"name": "the dielectric response, starting from the crystal as relaxed in PBE0", "program": "our DFT code", "run_in": "PBE0", "as_run": ["Our DFT code calculated the response to a field and the vibrations at Γ by perturbation theory in PBE0, for the relaxed crystal. The force constants come from a coarser k-mesh than usual, and are corrected by the change that r²SCAN shows between the two."], "by_quantity": ["birefringence: PBE0, of the electrons alone, at long wavelengths; in size", "refractive index: PBE0, of the electrons alone, at long wavelengths"], "in_general": "Perturbation theory gives the electronic permittivity and, except in most magnets, the Born charges. Where it can't take the ground state's functional, another stands in. Harmonic vibrations give the ions' part. Against measurements, r²SCAN's electronic permittivity was typically 5% off (HSE06's 2%), at worst 31% high or 66% low, and the top frequency 3%. Across 120 crystals, r²SCAN's static permittivity was typically 4% off below 20, and 21% above. Our DFT code gives the electrons' response and force constants. A repeat uses VASP. Our own scripts take slopes where runs give only forces or Berry phases, impose symmetry and sum rules, find the modes, and apply Gonze and Lee's formulas.", "caveats": ["Our PAW files hold the 4f electrons of Tm in the core, as those of a trivalent ion, so its 4f moments and levels are left out unless a method treats that shell by name."]}, "notes": ["Our DFT code calculated the response to a field and the vibrations at Γ by perturbation theory in PBE0, for the relaxed crystal. The force constants come from a coarser k-mesh than usual, and are corrected by the change that r²SCAN shows between the two."], "values": {"electronic_permittivity": 3.93, "static_permittivity": 18.8, "refractive_index": 1.981, "birefringence": 0.012, "lowest_optical_vibration_at_Γ_in_cm⁻¹": 52, "highest_vibration_at_Γ_without_the_longitudinal_shift_in_cm⁻¹": 625, "highest_vibration_at_Γ_with_the_longitudinal_shift_in_cm⁻¹": 625}, "structure": {"cell": {"a": 12.167, "b": 5.636, "c": 6.984}, "sites": [["Ba", "4c", 0.1014, 0.25, 0.078], ["Tm", "4c", 0.2081, 0.25, 0.6204], ["Tm", "4c", 0.4259, 0.25, 0.9002], ["Zn", "4c", 0.3497, 0.25, 0.3091], ["O", "4c", 0.3986, 0.25, 0.5783], ["O", "8d", 0.0663, 0.5004, 0.6625], ["O", "8d", 0.2248, 0.5005, 0.3608]], "relaxed_in": "PBE0", "starting_structure": "a measured one from the Crystallography Open Database"}, "notes_on_the_results": {"notes": ["Electronic permittivity ε∞, with the ions held: 3.95 along a, 3.93 along b and 3.90 along c, with a mean of 3.93. Well below the gap and above the vibrations, the mean gives a refractive index of 1.981, and the birefringence is 0.012.", "Born charges in e, as means over directions, with their range over an element's sites: Ba +2.77, Tm +3.63 to +3.74, Zn +2.09, O −2.47 to −2.41.", "Static permittivity, with the ions free and the cell held: 17.6 along a, 20.1 along b and 18.6 along c, with a mean of 18.8. Of the 14.8 that the ions add to the mean, 2.00 comes from the vibration at 278 cm⁻¹ (kinetic energy 78% O and 12% Tm), 1.77 from that at 220 cm⁻¹ (84% O and 15% Zn) and 1.53 from that at 294 cm⁻¹ (77% O and 20% Zn). The lowest vibration that adds 0.1 or more is at 72 cm⁻¹ (69% Ba and 27% Tm), and adds 0.15. The polar vibrations' mean frequency, weighted by what each adds and taken over inverse squares, is 166 cm⁻¹.", "Optical vibrations at Γ, without the longitudinal shift, run from 52 to 625 cm⁻¹, and number 105. The lowest one's kinetic energy is 53% Tm, 20% Ba and 17% O, and the highest one's 99% O. With the field that a long polar wave brings, the polar vibrations reach 621 cm⁻¹ at most, so the highest frequency is still the 625 of one that isn't polar."]}, "run_times": {"this_calculation": ["Our DFT code, PBE0 DFPT Γ-point phonons with their ground state (36 atoms, 8 k-points): 51 min on 16 vCPUs (AMD EPYC).", "Our DFT code, r²SCAN DFPT Γ-point phonons with their ground state, 2 runs (36 atoms): 9.5 min (8 k-points) and 10 min (24 k-points) on 16 vCPUs.", "Our DFT code, PBE0 single point (36 atoms, 8 k-points): 2.6 min on 16 vCPUs (Intel Xeon).", "Our DFT code, PBE0 DFPT permittivity and Born charges with their ground state (36 atoms, 8 k-points): 13 min on 16 vCPUs (Intel Xeon).", "Together these used 23 vCPU-hours."]}}